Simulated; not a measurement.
{"molecule": "CuO", "what": "The cross section and rate for the ionisation of copper monoxide by electrons, with its polarisability, in the gas", "formula": "CuO", "about": "Each species is calculated as one molecule in vacuum, in its lowest form found. Molecules are chosen to fill series, and some have never been made.", "series": ["The ions of MO, in the gas"], "method": {"structure": "The lowest form found of the neutral, a doublet, from starts that the learned potential OrbMol-v2 proposed. It was relaxed in ωB97X-D3(BJ), in PySCF.", "cross_section": "The binary-encounter-Bethe (BEB) model of Kim and Rudd (Phys. Rev. A 50, 3954), a formula with no fitted constant, on the binding and kinetic energies of Hartree–Fock orbitals from PySCF 2.15.1. Those are in def2-TZVP. The level with the largest share (99%) of the orbital that ωB97X-D3(BJ)'s ion lacks is moved to ωB97M-V's vertical ionisation energy, as is any that lies above that, and the others keep Hartree–Fock's energies, which are often too deep. The rates depend strongly on those levels, so they're rougher than the peak. It's the total over all the ions that a collision gives, but leaves out excitation followed by autoionisation. Orbitals of like energies are listed together. Atoms beyond Ne have that basis uncontracted, and SBKJC core potentials, after Huo and Kim (Chem. Phys. Lett. 319, 576). Ionisation from those cores is left out.", "on_G₀W₀'s_levels": "The same sum, on ωB97X-D3(BJ)'s orbitals in that basis, with their binding energies from PySCF's G₀W₀ (density-fitted, by analytic continuation), and with no level moved. Each estimates a band of the photoelectron spectrum, without spin–orbit coupling, though beyond about 20 eV a real band often breaks up into satellites. Levels that DFT puts deeper than 40 eV only keep DFT's energies, and are marked so. A level's make-up is Löwdin's, in the free atoms' orbitals. Each spin has levels of its own, which only roughly stand for the ion's multiplets.", "dipole_and_polarisability": "ωB97M-V without its VV10 term, in PySCF, with all electrons in x2c-TZVPPall and diffuse functions. The polarisability is the electronic part alone, from the dipole in small static fields."}, "checks_against_measurements": ["On 1 measured peak cross section of a transition metal's compound, BEB on Hartree–Fock's levels is off by 0.30 Å² (2.0%), but that is too few to judge. BEB on G₀W₀'s levels is off by 9.7%.", "The rates, and the cross sections away from the peak, aren't checked.", "On 23 measured first photoelectron bands of transition metals' compounds (mostly closed shells), G₀W₀ is off by a mean of 0.25 eV (2.6%) and at most 0.7 eV, which passes the limit of 5% that was set beforehand. Their deeper levels aren't checked.", "On 16 measured polarisabilities (of hydrides, halides, three metallocenes and OsO4), ωB97M-V is off by a mean of 0.31 Å³ (3.6%), which passes the limit of 6% that was set beforehand, as do its trends. It had no case like this one, so this counts as unchecked."], "vertical_ionisation_energy_eV": {"ωB97M-V": 9.28, "PBE0-D3(BJ)": 9.26, "r²SCAN-D4": 9.29, "B2GP-PLYP-D3(BJ)": 9.37, "CCSD(T)": 9.33}, "Hartree–Fock_orbitals_[binding_eV,kinetic_eV,electrons]": [[9.9, 89.0, 1], [10.2, 82.6, 1, "moved to the ionisation energy"], [11.2, 128.2, 1], [11.5, 101.5, 1], [13.3, 179.4, 1], [13.9, 199.0, 1], [14.1, 254.6, 5], [14.7, 225.8, 2], [15.0, 177.2, 1], [15.7, 144.3, 1], [28.5, 78.2, 1], [33.3, 82.9, 1], [92.6, 137.2, 6], [141.3, 72.0, 2], [557.6, 794.7, 2]], "BEB_cross_section_Å²": {"10 eV": 0.0305, "12 eV": 0.206, "15 eV": 0.599, "20 eV": 1.45, "30 eV": 2.66, "50 eV": 3.93, "70 eV": 4.47, "100 eV": 4.74, "200 eV": 4.51, "500 eV": 3.22, "1000 eV": 2.14}, "its_peak": {"eV": 119, "Å²": 4.77}, "BEB_rate_coefficient_for_Maxwellian_electrons_m³_per_s": {"kT = 2 eV": {"value": 1.1e-16, "with_the_methods'_highest_and_lowest_ionisation_energies": [1.1e-16, 1.1e-16]}, "kT = 3 eV": {"value": 8.4e-16, "with_the_methods'_highest_and_lowest_ionisation_energies": [8.3e-16, 8.5e-16]}, "kT = 5 eV": {"value": 5.3e-15, "with_the_methods'_highest_and_lowest_ionisation_energies": [5.3e-15, 5.3e-15]}, "kT = 10 eV": {"value": 2.8e-14, "with_the_methods'_highest_and_lowest_ionisation_energies": [2.8e-14, 2.8e-14]}}, "on_G₀W₀'s_levels": {"G₀W₀_levels_[binding_eV,kinetic_eV,electrons,make-up]": [[9.3, 109.6, 1, "79% O 2p"], [9.5, 112.0, 1, "44% O 2p, 30% Cu 3d"], [9.9, 144.6, 1, "44% Cu 3d, 38% O 2p"], [10.0, 130.9, 1, "71% O 2p, 27% Cu 3d"], [10.8, 195.4, 1, "59% Cu 3d, 41% O 2p"], [11.2, 252.9, 3, "98% Cu 3d"], [11.4, 260.3, 2, "100% Cu 3d"], [11.9, 174.1, 1, "59% Cu 3d, 38% O 2p"], [11.9, 211.1, 1, "81% Cu 3d"], [12.2, 193.3, 1, "72% Cu 3d, 28% O 2p"], [12.6, 151.9, 1, "49% O 2p, 48% Cu 3d"], [13.1, 132.6, 1, "59% O 2p, 41% Cu 3d"], [25.8, 80.7, 1, "92% O 2s"], [28.0, 83.6, 1, "94% O 2s"], [79.6, 137.0, 6, "100% Cu 3p", "DFT's"], [123.4, 71.9, 2, "100% Cu 3s", "DFT's"], [522.3, 794.0, 2, "100% O 1s", "DFT's"]], "BEB_cross_section_Å²": {"10 eV": 0.0374, "12 eV": 0.31, "15 eV": 0.986, "20 eV": 1.99, "30 eV": 3.36, "50 eV": 4.79, "70 eV": 5.38, "100 eV": 5.7, "200 eV": 5.43, "500 eV": 3.87, "1000 eV": 2.57}, "its_peak": {"eV": 118, "Å²": 5.74}, "BEB_rate_coefficient_for_Maxwellian_electrons_m³_per_s": {"kT = 2 eV": 1.6e-16, "kT = 3 eV": 1.2e-15, "kT = 5 eV": 7.4e-15, "kT = 10 eV": 3.6e-14}, "agreement": "Its first level, at 9.31 eV, is within 1% of ωB97M-V's vertical ionisation energy. Its peak is 20% above that on Hartree–Fock's levels, and its rate at kT = 3 eV is 48% above theirs."}, "in_ωB97M-V": {"dipole_moment_D": 4.89, "mean_polarisability_Å³": 4.35}, "atoms_in_ωB97X-D3(BJ)_Å": "Cu 0.000 0.000 0.000; O -1.744 -0.135 -0.261", "run_times": ["ωB97X-D3(BJ) relaxations of a neutral species, with its vibrations, and its single points in four functionals and with spin–orbit coupling, and its ions at that structure, its Hartree–Fock orbitals and its dipole in small fields, in PySCF (2 atoms): 287 s on 4 vCPUs (AMD EPYC).", "ωB97X-D3(BJ) single points of a neutral and its cation, with the neutral's Hartree–Fock orbitals and G0W0 levels, in PySCF (2 atoms): 40 s on 4 vCPUs (Intel Xeon)."]}